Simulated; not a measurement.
{"material": "I4/mcm Pt₃Ge(101) on Pm-3m PrMg(111)", "family": "joints between two conductors", "design": {"substrate": "PrMg", "film": "Pt3Ge", "fit": 1}, "method": "One abrupt interface between two stoichiometric slabs in vacuum, at 0 K, with the film strained to the substrate. Indices are on the axes of each space group's standard setting. Each crystal was relaxed beforehand in r²SCAN+rVV10 in VASP. The learned potential PET-MAD ranked its faces and endings, and with D3 chose the arrangement, and but for magnetic metals and some other magnets set the film's thinning and inner displacements and each slab's far face, which DFT holds as they are. r²SCAN+rVV10 in our DFT code (PAW, 480 eV, dipole correction) relaxed up to 6 Å on each side of the interface, and the same atoms of each slab alone, for up to three pairs of endings. The values are those of the pair with the highest work of separation less the cost of its two cuts, which is the potential's less what the bare slabs gain in DFT.", "check_against_measurements": {"summary": "The works were compared with published values for 30 pairs. The 6 pairs of solid elements, whose values rest on estimated surface energies, were 0.27 J/m² off (root mean square), but the 24 of a metal on a carbide, nitride or boride, mostly measured as liquid drops and then raised by 28% (the median by which the solid metals' calculated surface energies exceed their liquids' measured surface tensions), were 1.3 J/m² too high on average, and their differences hardly beat predicting none (1.15 against 1.26 J/m²). The work functions of 41 faces, nearly all of elements, were 0.31 eV off, and 0.11 eV too low on average. Works between other compounds, and the distance, are unchecked. About a fifth of the library was added after this comparison: most of its magnets, ordered alloys and semimetals, every crystal of over 24 atoms, and those with Pr, Nd or a noble gas.", "properties": {"work of separation": {"bar": "missed, with an error in a change of 1.18 J/m², against a bar of 0.45 and 1.44 for predicting no change", "least_change_taken_as_resolved": "1.45 J/m²"}, "contact potential": {"bar": "missed, with an error in a change of 0.41 eV, against a bar of 0.30 and 0.82 for predicting no change", "least_change_taken_as_resolved": "0.45 eV"}}}, "warnings": ["The 4f electrons of Pr are held in the core, as for a trivalent atom, by pslibrary's PAW files with an added f projector that was set by agreement with VASP.", "Nothing tests how far the two crystals would react in time, or whether this interface could be grown. Other faces, endings or oxygen contents can give very different values."], "caution": "Some of these results are doubtful; see the notes after them.", "substrate": {"formula": "PrMg", "space_group": "Pm-3m", "lattice_lengths_A": [3.909, 3.909, 3.909], "face": "(111)", "cells_in_the_ending": 1, "outer_planes_before_relaxing": "Pr, Mg at 1.1 Å, Pr at 2.3 Å", "on_the_relaxed_bare_face": "each element's outermost atom lies at a depth of 0.0 Å for Pr and 1.1 Å for Mg", "bare_work_function_eV": 2.52}, "film": {"formula": "Pt3Ge", "space_group": "I4/mcm", "lattice_lengths_A": [5.519, 5.519, 7.98], "face": "(101)", "cells_in_the_ending": 1, "outer_planes_before_relaxing": "Pt₂Ge, Pt at 0.5 Å, Pt₂Ge at 2.4 Å, Pt at 2.8 Å", "on_the_relaxed_bare_face": "each element's outermost atom lies at a depth of 0.0 Å for Ge and 0.1 Å for Pt", "note": "The lattice lengths are the unstrained crystal's, and the bare levels the strained film's.", "bare_work_function_eV": 5.41}, "fit": "1 cell of Pt₃Ge(101) on 1 of PrMg(111), with [1-1-1] along [10-1], in 26.5 Å² and 36 atoms; the film is strained by +0.2% and −1.3% in the plane and +1.4% along its normal", "values": {"work_of_separation_J_per_m2": 4.87, "shortest_distance_across_A": 2.61, "contact_potential_eV": 2.89}, "standard_errors": {}, "definitions": {"work_of_separation_J_per_m2": "The energy to part the interface into two relaxed slabs, with the film still strained.", "shortest_distance_across_A": "The shortest distance between an atom of the substrate and one of the film.", "contact_potential_eV": "The film's work function less the substrate's, on the bare faces that join."}, "search": ["the learned potential PET-MAD, with D3's dispersion, relaxed 32 placings of 2 pairs of endings, and has a work of separation of 4.79 J/m² for this one", "PrMg ends, before relaxing and in one cell of its face, in Pr, Mg at 1.1 Å, Pr at 2.3 Å", "Pt₃Ge ends, before relaxing and in one cell of its face, in Pt₂Ge, Pt at 0.5 Å, Pt₂Ge at 2.4 Å, Pt at 2.8 Å", "the potential has no spin, and was given La in place of Pr"], "other_endings": ["in the same DFT with PrMg ending in Mg, Pr at 1.1 Å, Mg at 2.3 Å, which ranks 1.62 J/m² behind: contact potential +1.93 eV and work of separation 3.25 J/m², with a bare work function of 3.48 eV for PrMg and Pt–Mg nearest across (its joined cell's furthest atom, of Ge, moved 0.67 Å)"], "bonding": "shortest distance across 2.61 Å (Pt–Mg, the film's atom first); contacts within 1.17 times their covalent radii and 0.7 Å of both atoms' shortest: Pt–Mg 11.3 per nm² at 2.61–2.64 Å, Pt–Pr 45.3 per nm² at 3.00–3.18 Å, Ge–Pr 11.3 per nm² at 3.27–3.31 Å", "structure": {"cell_A": [[5.529, 0.0, 0.0], [-2.764, 4.788, 0.0], [0.0, 0.0, 40.32]], "symbols": "Mg Pr Mg Pr Mg Pr Mg Pr Mg Pr Mg Pr Pt Pt Ge Pt Pt Pt Ge Pt Pt Pt Ge Pt Pt Pt Ge Pt Pt Pt Ge Pt Pt Pt Ge Pt", "substrate_atoms": 12, "positions_from_the_learned_potential_A": [[0.0, 3.18, 6.96], [2.76, 1.58, 7.88], [2.76, 4.78, 8.8], [-0.0, 3.19, 10.13], [2.76, 1.59, 11.26], [0.0, 0.0, 12.4], [0.0, 3.19, 13.53], [2.76, 1.6, 14.59], [5.53, 0.0, 15.86], [-0.0, 3.19, 17.28], [2.76, 1.6, 17.88], [5.5, 0.0, 21.12], [1.4, 2.17, 33.19], [-1.29, 2.82, 33.03], [0.18, 0.1, 33.36], [3.28, 0.17, 32.93], [2.45, 3.69, 31.09], [1.57, 1.02, 30.71], [0.0, 3.64, 30.87], [4.38, 1.5, 30.6], [-1.49, 3.76, 28.73], [1.3, 4.27, 28.6], [2.78, 1.68, 28.62], [0.33, 1.64, 28.26], [2.41, 0.4, 26.49], [-1.33, 2.56, 26.21], [-0.05, 0.41, 26.09], [1.47, 3.12, 26.08], [3.93, 0.48, 23.85], [1.18, 1.05, 23.89], [-0.07, 3.16, 24.03], [3.05, 3.18, 23.72], [-0.03, 4.75, 19.93], [-1.37, 2.42, 19.94], [2.73, 1.57, 21.91], [1.32, 2.42, 19.92]], "relaxed_positions_A": [[0.0, 3.18, 6.96], [2.76, 1.58, 7.88], [2.76, 4.78, 8.8], [-0.0, 3.19, 10.13], [2.76, 1.59, 11.26], [0.0, 0.0, 12.4], [0.0, 3.19, 13.53], [2.77, 1.6, 14.57], [5.51, 0.01, 15.9], [-0.01, 3.2, 17.19], [2.76, 1.61, 17.81], [5.49, 0.06, 21.05], [1.41, 2.06, 33.08], [-1.27, 2.71, 32.92], [0.2, -0.01, 33.24], [3.3, 0.07, 32.82], [2.47, 3.59, 30.98], [1.59, 0.92, 30.6], [0.02, 3.53, 30.76], [4.39, 1.4, 30.49], [-1.48, 3.65, 28.61], [1.31, 4.17, 28.49], [2.8, 1.57, 28.51], [0.34, 1.53, 28.15], [2.43, 0.3, 26.38], [-1.31, 2.44, 26.1], [-0.03, 0.28, 26.02], [1.49, 2.99, 25.99], [3.94, 0.55, 23.79], [1.2, 1.08, 23.79], [-0.06, 3.21, 23.95], [3.04, 3.23, 23.67], [-0.03, 4.79, 19.88], [-1.38, 2.48, 19.87], [2.72, 1.63, 21.83], [1.31, 2.47, 19.85]], "largest_force_eV_per_A": 0.023}, "notes_on_the_results": {"warnings": ["The joined cell has rearranged, moving an atom of Pr in PrMg by 1.9 Å and an atom of Pt in Pt₃Ge by 3.6 Å, and another search could end elsewhere.", "The crystals have begun to react or mix, and the values include that. These atoms have lost at least half of their shortest bonds to their own crystal, and are bonded to the other: 1 Pr of PrMg (from Mg to Pt)."]}, "run_times": ["structure search with the learned potential PET-MAD and D3 (36 atoms): 156 s on 16 vCPUs (AMD EPYC).", "r²SCAN+rVV10 relaxation of a slab in our DFT code, 5 runs (12 to 36 atoms): 39 to 172 s each on 16 vCPUs (Intel Xeon).", "r²SCAN+rVV10 single point of a slab in our DFT code, 5 runs (12 to 36 atoms): 24 to 103 s each on 16 vCPUs (Intel Xeon)."]}